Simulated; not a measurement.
{"formula": "TaFeB4", "space_group": "P6/mmm", "property": "orbital make-up of the electronic states", "method": {"name": "r²SCAN, with Löwdin's projections of the states", "program": "our DFT code", "known_error": "In our tests on 61 crystals, our DFT code and VASP agreed within 0.05 eV on a centre and 1 point on a share nine times in ten, but another choice of orbitals often changes a share by 10 to 60% of itself, and typically moves a centre by 0.1 eV, or by 0.3 for an early metal's d and 0.7 for a metal's p."}, "notes": ["Our DFT code projects the states on free atoms' orbitals, made orthogonal by Löwdin's method, and our own script averages over energy, so counts and shares are approximate.", "A shell's centre is the mean energy of the middle 80% of its filled states, over all its element's atoms, and its marks are the means around their 10% and 90% points. Its count includes its share of the bonds, so a formally empty shell has one too.", "Energies are from the Fermi level, and states are counted down to −12 eV, or −17 for Ta 5d and B 2p. A shell may have gaps between its marks, so its centre is a mean and needn't be a level. Weight in a distant band can pull a mark far out, and the centre too.", "Densities of states are of both spins, and are converged to about 5%, except beside narrow peaks and in dips. Those at the Fermi level are averaged over about 0.1 eV, so beside a steep edge they take in its tail.", "The rest of the states lies in shells that aren't named, such as most elements' outer s, or in no orbital, as between the atoms. Most metals' empty p shells aren't projected on, so their neighbours' counts and shares take in part of that weight.", "These states are calculated without spin–orbit coupling, which would split Ta 5d.", "The remaining notes are on the crystal's structure and ground state.", "r²SCAN puts the magnetic metals Cr, Fe and Co too low in energy beside many of their compounds, so one that has been made can seem unstable, most of all where that element is among its competing phases.", "r²SCAN can give a metal moments that are too large, or that the real one lacks, and can choose the wrong order."], "caution": "The crystal's structure or ground state is in some doubt; see the notes after the results.", "structure": {"cell": {"a": 3.04, "c": 6.41}, "sites": [["Ta", "1a", 0, 0, 0], ["Fe", "1b", 0, 0, 0.5], ["B", "4h", "1/3", "2/3", 0.2613]], "relaxed_in": "r²SCAN", "starting_structure": "a calculated one from the Open Quantum Materials Database"}, "values": {"filled_shells": {"Ta 5d": {"electrons_per_atom": 3.9, "centre_eV": -4.84, "lower_mark_eV": -10.4, "upper_mark_eV": -1.1}, "Fe 3d": {"electrons_per_atom": 6.6, "centre_eV": -3.31, "lower_mark_eV": -6.1, "upper_mark_eV": -0.6}, "B 2p": {"electrons_per_atom": 2.6, "centre_eV": -6.2, "lower_mark_eV": -11.1, "upper_mark_eV": -2.4}}, "states_at_the_fermi_level_per_eV_per_atom": 0.2, "mean_states_per_eV_per_atom_in_ranges_from_the_fermi_level": {"−1.5 to 0 eV": 0.3, "−0.3 to 0 eV": 0.21, "0 to 0.3 eV": 0.25, "0 to 1.5 eV": 0.38}, "shares_at_the_fermi_level_percent": {"Fe 3d": 57, "Ta 5d": 24, "B 2p": 16, "the rest": 3}, "states_at_the_fermi_level_per_eV_per_atom_of_its_element": {"Ta 5d": 0.28, "Fe 3d": 0.68, "B 2p": 0.049}}, "ground_state": {"method": "r²SCAN", "program": "our DFT code", "energy_above_hull_meV_per_atom": 133, "magnetic_order": "antiferromagnetic"}, "notes_on_the_results": {"notes": ["Within 1.5 eV of the Fermi level the density of states, per eV and atom and averaged over about 0.1 eV, is highest (0.52) at +1.10 eV. Within 1.5 eV of the Fermi level it is lowest (0.18) at −1.00 eV.", "The remaining notes are on the crystal's structure and ground state.", "In its magnetic order, a distortion strains the crystal by up to 0.2%, which is averaged out in the structure that is given."]}, "run_times": {"this_property": ["Our DFT code, r²SCAN single point with density of states (12 atoms, 12×12×12 k-mesh, 22×22×22 k-mesh for the density of states, spin-polarised): 81 s on 16 vCPUs (Intel Xeon)."]}}